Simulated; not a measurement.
{"formula": "Y(OH)Se", "space_group": "P2_1/m", "property": "electric field gradients and quadrupole couplings", "method": {"name": "r²SCAN", "program": "dft", "known_error": "In our tests on 74 crystals, 83 quadrupole couplings of various elements lay typically 10% from the measured ones, and within 25% four times in five, though small ones can be far off."}, "notes": ["The gradients are for atoms at rest. Vzz is the tensor's principal value of largest size. A coupling is the size of eQVzz/h, for the isotope's tabulated quadrupole moment Q (Stone, IAEA, INDC(NDS)-0833, 2021).", "Our tests had no ²H. Where water or a CH₃, NH₃ or NH₄ group turns, a measured coupling is an average, and can be far smaller.", "The remaining notes are on the crystal's structure and ground state.", "The gap in r²SCAN is typically 20 to 30% too narrow, by our tests."], "structure": {"cell": {"a": 5.707, "b": 4.007, "c": 6.441, "beta": 114.33}, "sites": [["Y", "2e", 0.147, 0.25, 0.2792], ["O", "2e", 0.8315, 0.25, 0.9049], ["H", "2e", 0.6568, 0.25, 0.895], ["Se", "2e", 0.6861, 0.25, 0.3532]], "relaxed_in": "r²SCAN", "starting_structure": "a calculated one, made by putting other elements into a structure from the Materials Project or the Crystallography Open Database and relaxing it with the learned potential PET-OMat"}, "values": {"sites": {"Y": {"Vzz_1e21_V_per_m2": 4.78, "asymmetry": 0.21}, "O": {"Vzz_1e21_V_per_m2": 11.0, "asymmetry": 0.03, "Vzz_axis": "along a (towards a neighbouring H)", "isotope": "17O", "quadrupole_coupling_size_MHz": 6.79, "highest_NQR_line_MHz": 2.04}, "H": {"Vzz_1e21_V_per_m2": 4.02, "asymmetry": 0.01, "isotope": "2H", "quadrupole_coupling_size_MHz": 0.277, "highest_NQR_line_MHz": 0.209}, "Se": {"Vzz_1e21_V_per_m2": 3.15, "asymmetry": 0.51}}}, "ground_state": {"method": "r²SCAN", "program": "dft", "energy_above_hull_meV_per_atom": 0, "magnetic_order": "none"}, "notes_on_the_results": {"notes": ["By Löwdin's projections, O's p orbital along the axis of Vzz holds 1.51 electrons, and the two across it 1.77 each on average. These counts move charge from anions to cations, so they compare only between sites with like neighbours, and to about 0.03 electron. In our tests such counts followed large changes of a gradient, but not always those of about 10%."]}, "run_times": {"this_property": ["r²SCAN single point with electric field gradients (8 atoms, 294 k-points): 11 s on 4 vCPUs (Intel Xeon).", "r²SCAN single point (8 atoms, 294 k-points): 15 s on 4 vCPUs (Intel Xeon).", "Together these used 1.7 vCPU-minutes."]}}